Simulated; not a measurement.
{"formula": "Bi3SbSe6", "space_group": "P2_1/m", "property": "relaxed structure and formation energy", "method": {"name": "r²SCAN+rVV10", "program": "dft", "known_error": "On layered crystals in our tests, it missed measured formation enthalpies by 0.08 eV per atom and volumes by 1.9% on average. Its competing phases and elements may have used any of our builds. Put on one zero, their energies agreed within 0.13 meV per atom in nine of ten, but about one magnetic run in fifty ended in another state."}, "notes": ["A learned potential took the relaxation's first steps, and DFT finished it. No distortion of lower symmetry was looked for, except any that an order of spins or orbitals brings, so the crystal may be unstable against one.", "The values with spin–orbit coupling rest on a further run, with no atom moved. All the others leave it out. In our tests on four compounds of Pb, formation energies lay 0.12 eV per atom below measured enthalpies on average without the coupling, and 0.03 below with it.", "The hull is built from a list of measured and predicted phases of these elements, in the same method. Most of those were relaxed by a learned potential and then loosely by DFT, which in a few left the potential's cell as it was.", "Without spin–orbit coupling, which lowers free atoms of Tl, Pb, Bi and Po, the cohesive energy is too high.", "A label such as Bi1 counts that element's sites, in the structure's order.", "The formation energy is relative to rhombohedral Bi, rhombohedral Sb and trigonal Se.", "Our list of phases has no other structure of this formula, so none was compared.", "Its band edges weren't searched for again with spin–orbit coupling, so its gap with that may be too wide. Its two gaps alone don't show whether spin–orbit coupling has inverted the bands.", "Without spin–orbit coupling, the gap in r²SCAN+rVV10 of a compound of Pb, Bi or Po can be far wider than the real one, as it is in PbTe and Bi₂Te₃.", "With spin–orbit coupling a gap in r²SCAN+rVV10 is usually too narrow, unless the bands are inverted, so it needn't be nearer the real one than the gap without."], "values": {"formation_energy_eV_per_atom": -0.377, "energy_above_hull_meV_per_atom": 24, "cohesive_energy_eV_per_atom": 3.04, "band_gap_eV": 0.9, "gap_is_direct": false, "least_direct_gap_eV": 0.99, "density_g_per_cm3": 6.94, "volume_Å3_per_atom": 29.24, "magnetic_order": "none", "formation_energy_with_spin_orbit_eV_per_atom": -0.297, "band_gap_with_spin_orbit_eV": 0.65, "least_direct_gap_with_spin_orbit_eV": 0.71, "dimensions_of_bonding": 2, "is_polar": false, "nearest_neighbours_Å": {"Sb–Se": 2.63, "Bi–Se": 2.74}, "neighbours": {"Bi1": "7 Se (3 at 2.74 to 2.78 and 4 at 3.32 to 3.43 Å)", "Bi2 and Bi3": "6 Se at 2.82 to 3.04 Å [BiSe₆ octahedron, angles 86 to 98°]", "Sb": "5 Se (1 at 2.63, 2 at 2.74 and 2 at 3.17 Å) [1 more Se at 3.57 Å]", "Se1": "2 Sb at 2.74 Å (97° apart) and 2 Bi at 3.32 Å", "Se2": "3 Bi (1 at 2.74 and 2 at 2.94 Å)", "Se3": "3 Bi (1 at 2.82 and 2 at 2.98 Å) and 2 Sb at 3.17 Å", "Se4": "4 Bi (1 at 2.89, 2 at 2.94 and 1 at 3.04 Å)", "Se5": "1 Sb at 2.63 Å and 3 Bi (2 at 2.90 and 1 at 3.43 Å)", "Se6": "4 Bi (2 at 2.78, 1 at 2.98 and 1 at 3.42 Å)"}, "lowest_mixture_of_other_formulas": [{"formula": "Bi2Se3", "space_group": "R-3m", "share_of_atoms": 0.75, "formation_energy_eV_per_atom": -0.439, "structure_is_from": "the Materials Project"}, {"formula": "Sb2Se3", "space_group": "Pnma", "share_of_atoms": 0.25, "formation_energy_eV_per_atom": -0.289, "structure_is_from": "the Materials Project"}], "energy_above_that_mixture_meV_per_atom": 24}, "structure": {"cell": {"a": 12.197, "b": 4.093, "c": 12.313, "beta": 107.94}, "sites": [["Bi", "2e", 0.0451, 0.25, 0.3364], ["Bi", "2e", 0.4246, 0.25, 0.8526], ["Bi", "2e", 0.6528, 0.25, 0.5692], ["Sb", "2e", 0.8157, 0.25, 0.0231], ["Se", "2e", 0.0349, 0.25, 0.8861], ["Se", "2e", 0.2344, 0.25, 0.2616], ["Se", "2e", 0.3906, 0.25, 0.0688], ["Se", "2e", 0.431, 0.25, 0.608], ["Se", "2e", 0.752, 0.25, 0.2088], ["Se", "2e", 0.8702, 0.25, 0.5069]], "relaxed_in": "r²SCAN+rVV10", "before_relaxation": {"source": "a calculated one from the Alexandria database", "space_group": "P2_1/m", "cell": {"a": 12.314, "b": 4.15, "c": 12.62, "beta": 107.75}, "sites": [["Bi", "2e", 0.0467, 0.25, 0.3359], ["Bi", "2e", 0.4277, 0.25, 0.8526], ["Bi", "2e", 0.6521, 0.25, 0.5641], ["Sb", "2e", 0.8148, 0.25, 0.0313], ["Se", "2e", 0.0348, 0.25, 0.8826], ["Se", "2e", 0.2397, 0.25, 0.2689], ["Se", "2e", 0.3881, 0.25, 0.0633], ["Se", "2e", 0.4334, 0.25, 0.6094], ["Se", "2e", 0.7484, 0.25, 0.2123], ["Se", "2e", 0.873, 0.25, 0.5095]]}}, "notes_on_the_results": {"notes": ["Through its 7 Se, Bi1 shares a face with 1 Sb, edges with 6 Bi, and corners with 3 Bi and 2 Sb. Through its 6 Se, Bi2 shares edges with 4 Bi and 3 Sb, and corners with 5 Bi (Bi–Se–Bi 118 to 135°) and 2 Sb. Through its 6 Se, Bi3 shares edges with 6 Bi, and corners with 4 Bi (Bi–Se–Bi 118 to 158°). Through its 5 Se, Sb shares a face with 1 Bi, edges with 3 Bi and 2 Sb, and corners with 4 Bi.", "The strongest bonds, judged by their lengths, form layers, and the shortest contact between those is Bi–Se at 3.32 Å. The longer bonds between the layers would make it count as three-dimensional if all were about 0.1 Å shorter, so calling it layered says little about how firmly the layers hold.", "No moments survive from a start with parallel spins.", "The band gap is indirect, from a point near k = (0.48, 0.17, −0.36) to a point near k = (0.15, 0, 0.01). The least direct gap lies at a point near k = (0.18, 0, 0). Here k is in the reciprocal axes of the conventional cell."]}, "run_times": {"relaxation_and_ground_state": ["The learned potential PET-MAD, first guess at the structure, which DFT may not use (20 atoms): 12 s on 4 vCPUs (Intel Xeon).", "r²SCAN+rVV10 single point, 2 runs (20 atoms): 16 s (20 k-points) and 40 s (18 k-points, spin-polarised) on 4 vCPUs.", "r²SCAN+rVV10 relaxation (20 atoms, 36 k-points, 10 steps): 5 s on one H100 GPU.", "r²SCAN+rVV10 relaxation (20 atoms, 81 k-points, 2 steps): 23 s on 16 vCPUs (AMD EPYC).", "r²SCAN+rVV10 single point with band energies, 2 runs (20 atoms, 48 k-points): 3 s (bands at 42 k-points) and 4 s (bands at 101 k-points) on one H100 GPU.", "r²SCAN+rVV10 single point with band energies (20 atoms, 48 k-points, bands at 37 k-points): 13 s on 16 vCPUs (AMD EPYC).", "r²SCAN+rVV10 single point with band energies (20 atoms, 48 k-points, bands at 26 k-points): 35 s on 4 vCPUs (AMD EPYC).", "r²SCAN+rVV10+SOC single point with band energies (20 atoms, 20 k-points, bands at 14 k-points): 65 s on 16 vCPUs (AMD EPYC).", "Together these used 34 vCPU-minutes and 12 s of an H100."]}}